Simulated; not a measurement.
{"formula": "Ba8SrMg4H", "space_group": "I4/m", "property": "Bader charges", "method": {"name": "r²SCAN, with Bader's analysis of the density", "program": "our DFT code", "known_error": "In our tests on over 100 crystals, our DFT code's and VASP's mean charges of an element differed by 0.01 e in the median, and by about 0.3 e at most, in perchlorates, where our DFT code's match a calculation with all the electrons."}, "notes": ["Sites are numbered by element in the order of the structure's list, and are given only where an element's atoms differ by 0.05 e or more.", "A Bader charge is not an oxidation state: in a salt it's usually smaller, and in an alloy it also counts how the atoms share the space.", "Our own script averages the atoms' charges, and gives any maximum of the density on a bond between two like atoms of a non-metal or metalloid to those atoms.", "Electrons between the atoms, as in an electride, count as an atom's unless the density has a maximum there."], "caution": "The crystal's structure or ground state is in some doubt; see the notes after the results.", "structure": {"cell": {"a": 14.26, "c": 6.229}, "sites": [["Ba", "8h", 0.1076, 0.3701, 0], ["Ba", "8h", 0.321, 0.5993, 0], ["Sr", "2a", 0, 0, 0], ["Mg", "8h", 0.1118, 0.7675, 0], ["H", "2b", 0, 0, 0.5]], "relaxed_in": "r²SCAN", "starting_structure": "a calculated one, made by putting other elements into a structure from the Materials Project or the Crystallography Open Database and relaxing it with the learned potential PET-OMat"}, "values": {"mean_charges_e": {"Ba": 0.77, "Sr": 1.1, "Mg": -1.59, "H": -0.85}, "charges_of_unlike_sites_e": {"Ba1": 0.73, "Ba2": 0.8}, "mean_basin_volumes_Å3": {"Ba": 42.3, "Sr": 29.1, "Mg": 62.2, "H": 17.1}}, "ground_state": {"method": "r²SCAN", "program": "our DFT code", "energy_above_hull_meV_per_atom": 46, "magnetic_order": "none"}, "notes_on_the_results": {"notes": ["The remaining notes are on the crystal's structure and ground state.", "No moments are counted, by the atomic spheres and the net moment, but the run that gives the ground state's energy is spin-polarised, which the real crystal may not be. Its spin density's absolute value adds up to 0.24 μB per atom. Other results here may be for a state without spin."]}, "run_times": {"this_property": ["Our DFT code, r²SCAN single point with Bader charges (14 atoms, 160 k-points, spin-polarised): 13 min on 16 vCPUs (Intel Xeon)."]}}